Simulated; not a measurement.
{"property": "core-level binding energies and their shifts (XPS)", "surface": "Ir(111), with a quarter layer of O in fcc hollows (2×2)", "species": "SiMeCl3 (trichloro(methyl)silane), after a reaction on the surface. It is split into CH3Cl2Si (bonded to the surface's Ir and O) and Cl (bonded to the surface's Ir). Within the adsorbate 1 Si–Cl bond opened. Within the slab 2 Ir–O bonds opened.", "structure_from": "r²SCAN+rVV10 in our DFT code relaxed it, after a search with a learned potential. That search was for the whole adsorbate and met this product on the way, so other products may lie lower, and the barrier to it wasn't calculated. In that functional it lies at -2.11 eV from the clean slab and the free adsorbate.", "series": ["Core levels of the products of the adsorption of the methylchlorosilanes on Ir(111), with a quarter layer of O in fcc hollows (2×2), changing the number of Cl"], "slab": "The slab was cut from the bulk crystal, with 4 atomic layers. The lowest 2 are held at the bulk's places. Here its cell has 64 Ir, 4 O, Si, C, 3 H and 3 Cl in all, on 1.02 nm², which makes 0.98 of the added species per nm².", "definition": "A binding energy is the energy that takes one electron out of that atom's core shell, with the other electrons relaxed and the nuclei held, as in the main line of an X-ray photoelectron spectrum (XPS). It counts from the Fermi level. For a shift from a gas, the clean face's work function is added. A shift is this line less the other, so that a positive one is a higher binding energy. Its initial-state part is the change in the depth of the shell's Kohn–Sham level without a hole, and its final-state part is the rest, which is negative where the hole is better screened. Satellites, multiplets and vibrations are left out.", "method": "Plane-wave PAW DFT in VASP 6.6.1, in r²SCAN, RPBE and PBEsol, all on that one structure, with a cutoff of 450 eV, real-space projectors, Gaussian smearing of 0.15 eV, a shifted 3×3 mesh, and the Coulomb kernel cut off across the vacuum. The PAW files are Ir, O, Si_GW, C, H and Cl_GW. Each energy is the difference of two self-consistent total energies, with and without the hole (ΔSCF). The hole is spherical and has no spin, and the rest of the core is frozen. The runs have no spin. The electron goes to the Fermi level. Our own classical correction, for a charge and its mirror image with the calculated dipole, takes out the repulsion of the hole's periodic images. Charges are Bader's, from critic2, and count the hole's own. They're only a rough guide to a shift, since a hole makes its atom's basin swell, and the border between two atoms of one element moves easily. So a species' gain of Bader electrons overstates what the hole draws from the slab, most of all where its atom is bonded to the surface. A bond here is a distance within about 0.4 Å of the sum of two covalent radii. For H that is 0.3 Å, so a line's fragment may be named without an H that bridges to the surface.", "scale": "The calculation gives only differences, so each functional is made to match one measured line of each element, which no shift depends on: Si 2p3/2 at 107.1 eV in SiH4 gas (our estimate from the 107.3 eV that Ozaki et al., 2016 give for Si 2p, which we take for the doublet's centre); Cl 2p3/2 at 207.39 eV in HCl gas (as given by Beach, 1985); C 1s at 290.84 eV in CH4 gas (as given by Wang and Chong, 2025); Ir 4f7/2 at 60.8 eV from the Fermi level in iridium (as given by the X-Ray Data Booklet); O 1s at 539.9 eV in H2O gas (as given by Ozaki et al., 2016).", "known_errors": "Our lab check was on faces of metals, clean and with atoms or small molecules. r²SCAN missed 19 measured shifts of the substrate's own top atoms by 0.07 eV on average, or 20% of their mean size (RPBE by 0.06 eV and PBEsol by 0.06 eV), and by 0.1 at most, and had the right sign in 15 of the 15 of 0.2 eV or more. It missed 34 binding energies by 0.20 eV on average, or 0.05% (RPBE by 0.26 eV and PBEsol by 0.27 eV), and by 0.7 at most. In a change of those from one species or surface to another it missed by 0.29 eV, or 23% of the changes' mean size. That met our own marks. It had no case like this one, with such a species on this sort of substrate, so these values' errors may be larger. On the molecules by which we chose the PAW files, r²SCAN's shifts differed on average from those of all-electron PySCF, whose whole core relaxes, by 0.18 eV for Si (7%; 6 molecules; 0.11 eV in the final-state part alone), 0.09 eV for Cl (3%; 7 molecules; 0.03 eV in the final-state part alone), 0.05 eV for C (1%; 10 molecules; 0.03 eV in the final-state part alone) and 0.03 eV for O (2%; 8 molecules; 0.05 eV in the final-state part alone). No all-electron calculation has tested the frozen core of Ir. In tests on Al, Cu or Ru, a line moved by 0.02 eV on average and 0.07 at most with the holes twice as far apart, at the same coverage (6 holes, in PBEsol); by 0.01 eV on average and 0.02 at most with a finer k-mesh (6 holes, in PBEsol); by 0.04 eV on average and 0.14 at most with a cutoff of 600 eV and exact projectors (6 holes, in r²SCAN). At the top of a tall species the holes' distance moved one by 0.11 eV. No thicker slab of a metal was tested. No shift of a surface species from a free molecule was checked against measurements, and such a one also has the error of the face's vacuum level. The lines are for this coverage, and include the field of the species in the other cells. In three PBEsol tests outside metals, a quarter of the coverage moved a line by 0.14 to 0.37 eV, or 14 to 27% of the species' change to the vacuum level. A line also depends on its structure: bonds 0.02 Å shorter moved one molecule's Hf 4f by 0.22 eV.", "substrate": {"about": "Its own lines are of a hole in a supercell of 64 atoms of the bulk crystal, at the slab's calculated lattice. The scales' crystals have lattices of their own, so even a pure metal's line can differ a little from the one that sets its scale.", "binding_energy_eV": {"Ir 4f7/2": {"r²SCAN": 60.81, "RPBE": 60.81, "PBEsol": 60.81}}, "clean_face's_work_function_eV": {"r²SCAN": 5.71, "RPBE": 5.47, "PBEsol": 5.73}, "work_function_with_the_species_in_r²SCAN_eV": 5.4}, "lines": [{"line": "Si 2p3/2", "atom": "Si1", "which_is": "Si in CH3Cl2Si, bonded to C and 2 Cl, and to O of the surface", "atoms_like_it_with_itself": 1, "bond_lengths_ang": {"C": [1.84], "Cl": [2.04, 2.16], "surface O": [1.58]}, "height_over_the_clean_face's_outermost_heavy_atom_ang": 2.0, "binding_energy_eV": {"r²SCAN": 101.39, "RPBE": 101.34, "PBEsol": 101.3}, "shifts": [{"from": "free SiMeCl3's Si bonded to C and 3 Cl", "eV": {"r²SCAN": -2.05, "RPBE": -2.12, "PBEsol": -1.97}, "initial-state_part_in_r²SCAN_eV": -0.16, "final-state_part_in_r²SCAN_eV": -1.89}], "in_r²SCAN": {"bader_charge_without_and_with_the_hole_e": [2.92, 2.42], "species'_gain_of_bader_electrons_with_the_hole": 0.63, "correction_for_the_hole's_images_already_included_eV": -0.1}}, {"line": "Cl 2p3/2", "atom": "Cl2", "which_is": "Cl, bonded to 2 Ir of the surface", "atoms_like_it_with_itself": 1, "bond_lengths_ang": {"surface Ir": [2.43, 2.44]}, "height_over_the_clean_face's_outermost_heavy_atom_ang": 0.8, "binding_energy_eV": {"r²SCAN": 198.08, "RPBE": 198.19, "PBEsol": 198.24}, "shifts": [{"from": "free SiMeCl3's Cl bonded to Si", "eV": {"r²SCAN": -2.48, "RPBE": -2.52, "PBEsol": -2.29}, "initial-state_part_in_r²SCAN_eV": 1.12, "final-state_part_in_r²SCAN_eV": -3.6}], "in_r²SCAN": {"bader_charge_without_and_with_the_hole_e": [-0.35, 0.03], "species'_gain_of_bader_electrons_with_the_hole": 0.64, "correction_for_the_hole's_images_already_included_eV": -0.01}}, {"line": "C 1s", "atom": "C3", "which_is": "C in CH3Cl2Si, bonded to 3 H and Si", "atoms_like_it_with_itself": 1, "bond_lengths_ang": {"H": [1.09, 1.09, 1.09], "Si": [1.84]}, "height_over_the_clean_face's_outermost_heavy_atom_ang": 2.6, "binding_energy_eV": {"r²SCAN": 283.72, "RPBE": 283.86, "PBEsol": 283.81}, "shifts": [{"from": "free SiMeCl3's C bonded to 3 H and Si", "eV": {"r²SCAN": -1.46, "RPBE": -1.5, "PBEsol": -1.39}, "initial-state_part_in_r²SCAN_eV": 0.2, "final-state_part_in_r²SCAN_eV": -1.66}], "in_r²SCAN": {"bader_charge_without_and_with_the_hole_e": [-0.8, -1.42], "species'_gain_of_bader_electrons_with_the_hole": 0.37, "correction_for_the_hole's_images_already_included_eV": -0.21}}, {"line": "Cl 2p3/2", "atom": "Cl4", "which_is": "Cl in CH3Cl2Si, bonded to Si, and to Ir of the surface", "atoms_like_it_with_itself": 1, "bond_lengths_ang": {"Si": [2.16], "surface Ir": [2.48]}, "height_over_the_clean_face's_outermost_heavy_atom_ang": 1.3, "binding_energy_eV": {"r²SCAN": 199.14, "RPBE": 199.18, "PBEsol": 199.16}, "shifts": [{"from": "free SiMeCl3's Cl bonded to Si", "eV": {"r²SCAN": -1.43, "RPBE": -1.53, "PBEsol": -1.37}, "initial-state_part_in_r²SCAN_eV": 1.29, "final-state_part_in_r²SCAN_eV": -2.72}], "in_r²SCAN": {"bader_charge_without_and_with_the_hole_e": [-0.63, -0.06], "species'_gain_of_bader_electrons_with_the_hole": 0.47, "correction_for_the_hole's_images_already_included_eV": -0.05}}, {"line": "Cl 2p3/2", "atom": "Cl5", "which_is": "Cl in CH3Cl2Si, bonded to Si", "atoms_like_it_with_itself": 1, "bond_lengths_ang": {"Si": [2.04]}, "height_over_the_clean_face's_outermost_heavy_atom_ang": 3.5, "binding_energy_eV": {"r²SCAN": 199.32, "RPBE": 199.4, "PBEsol": 199.35}, "shifts": [{"from": "free SiMeCl3's Cl bonded to Si", "eV": {"r²SCAN": -1.25, "RPBE": -1.31, "PBEsol": -1.18}, "initial-state_part_in_r²SCAN_eV": 0.3, "final-state_part_in_r²SCAN_eV": -1.55}], "in_r²SCAN": {"bader_charge_without_and_with_the_hole_e": [-0.75, -0.02], "species'_gain_of_bader_electrons_with_the_hole": 0.45, "correction_for_the_hole's_images_already_included_eV": -0.31}}, {"line": "Ir 4f7/2", "atom": "Ir6", "which_is": "surface Ir bonded to 9 Ir, and to Cl of the species", "atoms_like_it_with_itself": 3, "bond_lengths_ang": {"Ir": "2.67 to 2.75", "species Cl": [2.48]}, "height_over_the_clean_face's_outermost_heavy_atom_ang": -1.2, "binding_energy_eV": {"r²SCAN": 60.43, "RPBE": 60.43, "PBEsol": 60.45}, "shifts": [{"from": "the substrate's own line", "eV": {"r²SCAN": -0.38, "RPBE": -0.38, "PBEsol": -0.36}, "initial-state_part_in_r²SCAN_eV": -0.41, "final-state_part_in_r²SCAN_eV": 0.03}], "in_r²SCAN": {"bader_charge_without_and_with_the_hole_e": [0.07, -0.1], "range_of_the_like_atoms'_initial-state_shifts_from_this_one_eV": [-0.03, 0.15], "correction_for_the_hole's_images_already_included_eV": 0.0}}, {"line": "O 1s", "atom": "O7", "which_is": "surface O bonded to Ir, and to Si of the species", "atoms_like_it_with_itself": 1, "bond_lengths_ang": {"Ir": [2.02], "species Si": [1.58]}, "height_over_the_clean_face's_outermost_heavy_atom_ang": 0.8, "binding_energy_eV": {"r²SCAN": 529.67, "RPBE": 529.73, "PBEsol": 529.89}, "in_r²SCAN": {"bader_charge_without_and_with_the_hole_e": [-1.34, -0.84], "correction_for_the_hole's_images_already_included_eV": -0.04}}], "agreement_of_the_functionals": {"shifts_whose_sign_they_agree_on": 6, "shifts_whose_sign_they_disagree_on": 0, "their_mean_span": "0.14 eV, or 9% of the shifts' mean size"}, "clean_face's_top_atoms'_binding_energies_in_r²SCAN_eV": ["O bonded to 3 Ir, 0.0 Å deep: 530.22", "Ir bonded to O and 9 Ir, 1.2 Å deep: 60.71", "Ir bonded to 9 Ir, 1.3 Å deep: 60.08", "Ir bonded to 12 Ir, 3.4 Å deep: 60.88"], "structure": {"about": "In Å, with z along the outward normal. The atoms with lines are numbered, and the rest of the species and the slab's nearest atoms follow.", "cell_ang": [[10.844, 0.0, 0.0], [-5.422, 9.391, 0.0], [0.0, 0.0, 22.0]], "atoms": ["Si1 0.00 0.00 0.00", "Cl2 3.22 -2.05 -1.16", "C3 -1.55 0.78 0.59", "Cl4 1.31 1.59 -0.68", "Cl5 1.02 -0.78 1.58", "Ir6 1.26 1.49 -3.15", "O7 -0.09 -1.06 -1.17", "H -2.22 0.00 0.95", "H -2.05 1.32 -0.22", "H -1.35 1.48 1.41", "Ir -0.12 -0.86 -3.18", "Ir 3.93 -3.18 -3.19", "Ir 2.64 -0.85 -3.20", "O -1.44 3.09 -1.91", "Ir 1.26 -0.06 -5.32", "Ir 2.61 2.28 -5.39", "Ir -0.09 2.28 -5.39", "Ir 2.56 3.89 -3.15", "Ir 4.00 1.48 -3.18", "Ir -0.06 3.90 -3.16", "Ir -1.49 1.48 -3.18", "Ir 1.22 -3.24 -3.26", "Ir 5.34 -0.79 -3.20", "Ir -1.44 -3.19 -3.24", "O 3.95 3.08 -1.91", "Ir -2.80 -0.83 -3.18", "O -4.16 -1.64 -1.90"]}, "run_times": ["the ground state of a slab in VASP, in PBEsol and then RPBE and then r²SCAN (76 atoms): 2,163 s on 16 vCPUs (AMD EPYC).", "a core hole of a slab in VASP, in PBEsol and then RPBE and then r²SCAN, 7 runs (76 atoms): 1,344 to 4,128 s each on 16 vCPUs (AMD EPYC, Intel Xeon)."]}